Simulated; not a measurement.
{"formula": "ZrAg", "space_group": "P4/nmm", "property": "an error bar on a formation energy", "method": {"name": "BEEF-vdW's ensemble, starting from the crystal as relaxed in r²SCAN", "program": "VASP 6.6.1", "settings": {"compare": "elements"}, "run_in": "BEEF-vdW", "as_run": ["Energies in BEEF-vdW, by VASP. Each spread is one standard deviation over its ensemble of functionals, with the structures and densities held.", "The crystal was relaxed again in BEEF-vdW, without spin, as its ground state had no moments, and its volume grew by 3.3%."], "by_quantity": ["formation energy: BEEF-vdW, with its ensemble's spread"], "in_general": "The crystal, its elements and competing phases are relaxed in BEEF-vdW, a trained functional with an ensemble of variants (Wellendorff et al., 2012). Of our 124 nonmagnetic compounds, 65% had a measured enthalpy within one spread. BEEF-vdW's formation enthalpies were 0.18 eV per atom too shallow for insulators, 0.12 for carbides, nitrides and borides, and about right for intermetallics. The spread misses errors that all variants share, as in NiO. VASP gives the energies, their parts, forces and stresses, and ASE makes the ensemble's members from the parts. Our own scripts step the structures to their minima, take differences between phases, and work out the members' spread and shares."}, "notes": ["Energies in BEEF-vdW, by VASP. Each spread is one standard deviation over its ensemble of functionals, with the structures and densities held.", "It wasn't set against any competing phase."], "structure": {"origin_choice": 2, "cell": {"a": 3.48, "c": 6.607}, "sites": [["Zr", "2c", 0.25, 0.25, 0.1443], ["Ag", "2c", 0.25, 0.25, 0.6128]], "relaxed_in": "r²SCAN", "starting_structure": "a measured one from the Crystallography Open Database"}, "values": {"formation_energy_in_BEEF-vdW_in_eV_per_atom": -0.097, "spread_of_the_formation_energy_over_BEEF-vdW's_ensemble_in_eV_per_atom": 0.064}, "notes_on_the_results": {"notes": ["The crystal was relaxed again in BEEF-vdW, without spin, as its ground state had no moments, and its volume grew by 3.3%.", "Formation energy: −0.097 eV per atom, with a spread of 0.064, from hcp Zr (space group P6_3/mmc) and fcc Ag (space group Fm-3m)."], "on_the_method": {"uncertainty_of_the_calculation": {"formation energy": "0.06 eV per atom"}}}, "run_times": {"this_calculation": ["VASP, BEEF-vdW single point (4 atoms, 64 k-points, light settings): 20 s on 16 vCPUs (Intel Xeon).", "The learned potential PET-OMat, finite-difference Hessian to precondition DFT's relaxation, 2 runs (4 atoms): 8 to 9 s each on 4 vCPUs (Intel Xeon).", "VASP, BEEF-vdW relaxation, 2 runs (4 atoms): 88 s (294 k-points, 4 steps) and 5.3 min (1,280 k-points, 3 steps) on 16 vCPUs.", "VASP, BEEF-vdW single point with its error ensemble, 3 runs: from 16 s (1 atom, 18×18×18 k-mesh) to 54 s (4 atoms, 1,280 k-points) on 16 vCPUs, summing to 97 s.", "Together these used 2.4 vCPU-hours."]}}